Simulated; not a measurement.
{"formula": "SiSe2", "space_group": "Ibam", "property": "point defect", "of": {"defect": "P on Si's site"}, "method": {"name": "r²SCAN+rVV10 supercell at one k-point, searched from several starting structures in PBEsol, corrected for its size, and set against HSE06's band edges, with the energies of the states that are stable or nearly so from a larger supercell of 96 atoms", "program": "VASP 6.6.1, with our DFT code for the band edges and the permittivity, and pydefect 0.10.1 for the correction", "known_error": "Twenty donors' levels were 0.15 eV from measured ones on average, but the seven deeper than 0.1 eV were 0.4 off and the worst 1.4; formation energies were 0.5 eV off for Schottky and Frenkel pairs, nearly all in halides, and a like calculation of neutral oxygen vacancies was 0.8 eV off; those tests had no larger supercell."}, "notes": ["Charges from +1 to −1 were calculated, in a supercell of 48 atoms whose images lie 11.7 Å apart. There, at one mean-value k-point, away from Γ, VASP relaxed eight defect structures with PBEsol, and then, with r²SCAN+rVV10, the best at each charge that the defect held. A relaxation stops, often at its first step in the second functional, once it is predicted to gain under 4 meV more in the first or 8 meV in the second, and that gain is counted. One that runs out of steps may have up to 50 meV left. The size correction (after Kumagai and Oba) uses a static permittivity of 4.3 to 9.2 by axis.", "The remaining notes are on the crystal's structure and ground state.", "A real form can lie above another if it is made at high pressure or temperature. DFT can also misrank two forms, as r²SCAN puts rutile above anatase, and hcp Co above bcc.", "The gap in r²SCAN+rVV10 is typically 20 to 30% too narrow, by our tests."], "caution": "Some of these results are doubtful; see the notes after them.", "structure": {"cell": {"a": 5.999, "b": 9.57, "c": 5.849}, "sites": [["Si", "4a", 0, 0, 0.25], ["Se", "8j", 0.2146, 0.1244, 0]], "relaxed_in": "r²SCAN+rVV10", "starting_structure": "a measured one from the Crystallography Open Database"}, "values": {"host_band_gap_eV": 2.62, "stable_charges": [1, 0, -1], "transition_levels": [{"charges": "+1/0", "above_valence_band_eV": 1.28, "below_conduction_band_eV": 1.34}, {"charges": "0/-1", "above_valence_band_eV": 1.6, "below_conduction_band_eV": 1.02}], "formation_energy_with_fermi_level_at_valence_band_top_eV": {"+1": -0.38, "0": 0.9, "-1": 2.5}, "formation_energy_with_fermi_level_in_mid_gap_eV": 0.9, "growth_for_these_energies": {"favours_the_defect": "most", "chemical_potentials_from_elements_at_0_K_eV": {"P": -0.16, "Si": -1.46}, "in_equilibrium_with": ["solid P₂Se₇ (structure by analogy)", "solid P₂Se₃ (structure by analogy)"]}, "unpaired_electrons": {"+1": 0, "0": 1, "-1": 0}, "capture_of_a_carrier": {"charge_before": 1, "captures": "electron", "zero_phonon_line_eV": 1.34, "relaxation_energy_eV": 0.39, "mean_phonon_energy_meV": 29, "huang_rhys_factor": 13.6, "classical_barrier_to_nonradiative_capture_eV": 0.57, "emission_peak_if_radiative_eV": 0.94, "emission_width_at_300_K_eV": 0.35}}, "ground_state": {"method": "r²SCAN+rVV10", "program": "our DFT code", "energy_above_hull_meV_per_atom": 15, "magnetic_order": "none"}, "notes_on_the_results": {"notes": ["Aligned by the mean electrostatic potential, HSE06's valence-band top lies 0.34 eV below r²SCAN+rVV10's, and its conduction-band bottom 0.27 eV above r²SCAN+rVV10's, whose gap is 2.01 eV with the supercell's settings. Unless it is said below, a deep level stays put while those edges move, so its depth changes by that edge's shift.", "With r²SCAN+rVV10, VASP also relaxed the states that are stable or nearly so in a larger supercell, of 96 atoms whose images lie 15.1 Å apart, and corrected them likewise. That changed their energies by −0.05 eV at +1, −0.01 eV at 0 and −0.21 eV at −1. The results include those changes, while the structures, the relaxation that follows a capture and any other state's energy are the first cell's. Counting from the valence-band top, the first cell alone gave (+1/0) at 1.24 eV; (0/−1) at 1.80 eV. A still larger cell might move (0/−1) by up to as much again, either way.", "At a charge of +1, it has 4 Se at 2.23 Å, where Si had 4 Se at 2.28 Å. At a charge of 0, with one unpaired electron and 89% of the atoms' spin on one P and four Se, it has 4 Se at 2.34 Å, where Si had 4 Se at 2.28 Å. At a charge of −1, it has 3 Se at 2.30 to 2.45 Å, where Si had 4 Se at 2.28 Å (of which 1 Se is now 2.81 Å away), and lies 0.6 Å off the site, and 2 Se atoms have moved 0.6 to 0.8 Å off their sites.", "At a charge of +1 the defect can capture an electron from the conduction-band bottom, which frees 1.34 eV. The atoms then move, by 2.4 amu^½ Å in mass-weighted distance, and give 0.39 eV to phonons, so the emission peaks at 0.94 eV. Of that relaxation, 0.07 eV is the correction for the cell's size, mostly for the ions' polarisation beyond it. The motion and its forces are only those within the cell. By the forces that set off that motion, the phonons' mean energy is 29 meV, and so the Huang–Rhys factor is 14. That makes the band 0.25 eV wide at half its height in the cold, and 0.35 eV at 300 K. The two states' parabolas cross 0.57 eV up, which is the classical barrier to capture without light. Any error in HSE06's gap passes into these energies. Stiff modes rule the phonons' mean energy, so the Huang–Rhys factor is a lower bound. In our tests in GaN, this method's emission peaks were 0.15 to 0.9 eV too low.", "With the Fermi level less than 0.38 eV above the valence-band top, or less than 0.12 eV below the conduction-band bottom, its energy is below zero, so it would form until it had pushed the Fermi level back.", "Only the nearest neighbours are listed, so longer bonds may be left out. HSE06 often makes so wide a gap too narrow, by a few tenths of an eV or, in the widest, by over 2 eV, so levels may lie further from one edge or both than is given, and one just inside the true gap may be missed. The edges' error also passes into the formation energies of charged states, and of those with a shallow or localised carrier.", "The remaining notes are on the crystal's structure and ground state.", "The crystal lies 15 meV per atom above another structure of this formula, one built by analogy with a form of SiS₂, in space group P2_1/c, whose strongest bonds, judged by their lengths, form layers."]}, "run_times": {"this_property": ["Our DFT code, r²SCAN single point, 2 runs (6 atoms): 4 s (72 k-points) and 8 s (245 k-points) on 4 vCPUs (Intel Xeon 6975P-C).", "Our DFT code, r²SCAN single point with band energies, 3 runs (6 atoms): from 4 s (5×5×5 k-mesh, bands at 4 k-points) to 15 s (72 k-points, bands at 78 k-points) on 4 vCPUs, summing to 25 s.", "Our DFT code, HSE06 single point with band energies (6 atoms, 4×4×4 k-mesh, bands at 2 k-points): 30 s on 16 vCPUs (Intel Xeon).", "Our DFT code, r²SCAN DFPT Γ-point phonons, permittivity and Born charges with their ground state (6 atoms, 5×5×5 k-mesh, further k-points of its own for the field's response): 60 s on 4 vCPUs (Intel Xeon Platinum 8488C).", "pydefect, finite-size charge corrections, 11 runs: 2 to 3 s each on 4 vCPUs, summing to 23 s.", "Its runs, timed or not, include those on the perfect crystal, and any on an element, but not those behind its hull of competing phases."]}}